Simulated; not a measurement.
{"formula": "Ti2NiRh2", "space_group": "Cmc2_1", "property": "relaxed structure and formation energy", "method": {"name": "r²SCAN", "program": "dft", "known_error": "On alloys and other crystals with few anions or none in our tests, it missed measured formation enthalpies by 0.05 eV per atom and volumes by 1.5% on average. Its competing phases and elements may have used any of our builds. Put on one zero, their energies agreed within 0.13 meV per atom in nine of ten, but about one magnetic run in fifty ended in another state."}, "notes": ["A learned potential took the relaxation's first steps, and DFT finished it. No distortion of lower symmetry was looked for, except any that an order of spins or orbitals brings, so the crystal may be unstable against one.", "The hull is built from a list of measured and predicted phases of these elements, in the same method. Most of those were relaxed by a learned potential and then loosely by DFT, which in a few left the potential's cell as it was.", "In our tests the cohesive energies of 22 transition metals missed by 0.4 eV per atom on average, and a compound carries its elements' errors in proportion.", "The states at the Fermi level are averaged over about 0.1 eV.", "A label such as Ti1 counts that element's sites, in the structure's order.", "The formation energy is relative to ω-Ti (lower in r²SCAN than its usual form), ferromagnetic fcc Ni and fcc Rh.", "Our list of phases has no other structure of this formula, so none was compared."], "values": {"formation_energy_eV_per_atom": -0.626, "energy_above_hull_meV_per_atom": 114, "cohesive_energy_eV_per_atom": 5.61, "band_gap_eV": 0.0, "states_at_fermi_level_per_eV_per_atom": 0.55, "unenhanced_sommerfeld_coefficient_mJ_per_K2_per_mol_of_atoms": 1.29, "density_g_per_cm3": 8.51, "volume_Å3_per_atom": 14.06, "magnetic_order": "none", "dimensions_of_bonding": 3, "is_polar": true, "nearest_neighbours_Å": {"Ti–Rh": 2.5, "Ti–Ni": 2.54}, "neighbours": {"Ti1": "6 Rh (2 at 2.50, 2 at 2.64 and 2 at 2.83 Å), 3 Ni (1 at 2.54, 1 at 2.56 and 1 at 2.70 Å) and 5 Ti (1 at 2.95, 2 at 3.13 and 2 at 3.33 Å)", "Ti2": "5 Rh (3 at 2.52, 1 at 2.56 and 1 at 2.65 Å), 3 Ni (2 at 2.61 and 1 at 2.82 Å) and 3 Ti (1 at 2.95 and 2 at 3.13 Å)", "Ni": "6 Ti at 2.54 to 2.82 Å and 7 Rh at 2.78 to 2.91 Å", "Rh1": "6 Ti at 2.52 to 2.65 Å, 2 Rh at 2.70 and 2.99 Å and 3 Ni (2 at 2.78 and 1 at 2.82 Å)", "Rh2": "5 Ti (2 at 2.50, 1 at 2.52 and 2 at 2.83 Å), 4 Rh (2 at 2.63, 1 at 2.70 and 1 at 2.99 Å) and 4 Ni (2 at 2.85 and 2 at 2.91 Å)"}, "shortest_distances_of_other_pairs_Å": {"Ni–Ni": 3.96}, "lowest_mixture_of_other_formulas": [{"formula": "Ti9Rh11", "space_group": "I4/m", "share_of_atoms": 0.667, "formation_energy_eV_per_atom": -0.842, "structure_is_from": "our own calculations"}, {"formula": "TiNi3", "space_group": "P6_3/mmc", "share_of_atoms": 0.267, "formation_energy_eV_per_atom": -0.465, "structure_is_from": "the Materials Project"}, {"formula": "TiRh", "space_group": "Cmcm", "share_of_atoms": 0.067, "formation_energy_eV_per_atom": -0.814, "structure_is_by_analogy": true}], "energy_above_that_mixture_meV_per_atom": 114}, "structure": {"cell": {"a": 4.146, "b": 13.095, "c": 5.179}, "sites": [["Ti", "4a", 0, 0.0796, 0], ["Ti", "4a", 0, 0.293, 0.1834], ["Ni", "4a", 0, 0.1143, 0.4863], ["Rh", "4a", 0, 0.3163, 0.6742], ["Rh", "4a", 0, 0.4816, 0.2771]], "relaxed_in": "r²SCAN", "before_relaxation": {"source": "a calculated one from the Alexandria database", "space_group": "Cmc2_1", "cell": {"a": 4.183, "b": 13.213, "c": 5.228}, "sites": [["Ti", "4a", 0, 0.0799, 0], ["Ti", "4a", 0, 0.2929, 0.1847], ["Ni", "4a", 0, 0.1147, 0.4869], ["Rh", "4a", 0, 0.316, 0.6748], ["Rh", "4a", 0, 0.4814, 0.2753]]}}, "notes_on_the_results": {"notes": ["No lower state came from starting with parallel or opposed spins."]}, "run_times": {"relaxation_and_ground_state": ["The learned potential PET-OMat, first guess at the structure, which DFT may not use (10 atoms): 16 s on 4 vCPUs (AMD EPYC).", "r²SCAN single point, 8 runs (10 atoms): from 22 s (240 k-points, light settings) to 74 s (648 k-points) on 4 vCPUs (Intel Xeon), summing to 5.7 min.", "r²SCAN single point, 4 runs (spin-polarised, light settings): from 8 s (10 atoms, 216 k-points) to 22 s (20 atoms, 120 k-points) on 16 vCPUs, summing to 64 s.", "r²SCAN relaxation (10 atoms, 240 k-points, 7 steps): 18 s on 16 vCPUs (Intel Xeon).", "r²SCAN single point with band energies (10 atoms, 320 k-points, bands at 261 k-points): 31 s on 16 vCPUs (Intel Xeon).", "Together these used 54 vCPU-minutes."]}}